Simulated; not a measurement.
{"series": "Guests put into the same voids of amorphous Cu₅₀Ta₅₀, in which only the guest changes", "guest": "Be", "host": "amorphous Cu₅₀Ta₅₀", "what": "One extra Be atom, put in turn into each cell's roomiest void and the roomiest that lies 4.5 Å or more from that, and the lowest way that was found out of the place in which it comes to rest. That can be the site of a host atom, which it has pushed away. These are single hops, often uphill or with neighbours moving too, and not a path across the film.", "method": "Plane-wave PAW DFT in our DFT code, in neutral cells at the host's own lattice, with a Gaussian smearing of 0.1 eV and no vibrational terms. r²SCAN relaxed the atoms to about 0.025 eV/Å, and ran climbing-image elastic bands to 0.06, at the one k-point (¼, ¼, ¼) and without the program's default test that a top has only one unstable direction. Its energies are single points with a search for lower electronic states, on a shifted 2×2×2 mesh, with a smooth cutoff centred on 510 eV, and are extrapolated to no smearing. PBEsol and RPBE have the same structures, scaled to the host's volume in that functional, with no relaxation or search of their own, so a very low barrier can come out negative. They start from r²SCAN's state, or for a foreign guest from V to Ni afresh, with a moment on it.", "search": "The learned potential PET-MAD-S 1.6 let the guest fall, up to six times, to any lower state that it found within 2 Å or behind a barrier under 0.3 eV. It then pulled it in up to 16 directions until it rested in a well 2 Å or more away, and relaxed up to six of those paths. r²SCAN ran up to four of the lowest. From r²SCAN's start, another learned potential then made bands to up to 32 points around the guest, and r²SCAN ran up to three of the lowest. Where r²SCAN met a lower start, both searches proposed again from there, for up to six rounds in all. r²SCAN's lowest band from the last start that moves the guest 1.8 Å or more is given, with any that ends in a well preferred.", "definitions": "The solution energy is the cell's with the guest, less the host's and that of an atom of the guest's element. Where the host relaxed to a lower state once the guest was taken out, that state is the reference (host_settled_by_eV). The barrier is the path's top over its start, and the top over the element is the sum of those two. Any settling of the glass along the path counts in its top and end. An element's reference is its crystal, relaxed in each functional: hexagonal close-packed Be. A rate is (kT/h) exp(−barrier/kT), with that prefactor assumed, for a guest that is already at the start. It ignores the hop back, and so is no rate of diffusion. Neighbours lie within 0.45 Å of the sum of the two covalent radii. Charges and volumes are Bader's, and are null where the program warned of unstable basins at or beside the guest, and for Be, whose charges proved erratic. Moments are Hirshfeld's, and in a host that is otherwise no magnet a small one on the cell alone may be an artefact. atoms_near lists those within 3.6 Å of the guest, by their x, y and z from it in Å. band is at the one k-point, and gives each image's distance of the guest from its start in Å, and its energy in eV. Of the other bands, an unfinished one was usually stopped as too high, so its top is no saddle, and one to no well ends under 0.05 eV below its top. band's_warnings are the program's own codes. estimated_change_at_a_relaxed_volume_eV comes from the pressures and the bulk modulus, and isn't included in any value.", "lab_check": "This missed its check. In 16 scored cases in glasses of metals alone, the main method's mean barrier was on average 48% from the measured activation energy of diffusion (Hahn et al., 1987; Dörner and Mehrer, 1991; Sharma et al., 1994; Faupel et al., 2003; Rigoni et al., 2024), and too low in all, where our mark was 20%. So these single hops' barriers and rates shouldn't be taken for those of long-range diffusion. Changes between guests in one glass were off by a mean of 0.18 eV, or 65% of their measured size, and 8 of the 8 over 0.3 eV had the right sign. Ag's mean barrier in CuZr was 32% over a doubtful measurement that we had set aside beforehand. No solution energy was checked.", "known_errors": "Sites differ, so in nitrides and carbides a case's mean solution energy has a standard error of about 0.24 eV (34% of its typical size), and its mean barrier one of 0.23 eV (18%). In other hosts those are 0.16 eV (26%) and 0.18 eV (16%). A missed path leaves a barrier too high, and a missed site leaves a solution energy too high and usually its barrier too low. A settling of the glass that no run exposed counts as binding, and leaves a solution energy too low. The later rounds of the search lowered the first round's top by over 0.1 eV in 161 of 791 voids. In 5% of hops the motion across the top is chiefly the host's, so the barrier of the guest's own step may differ. In 15 cases, a search twice as hard from another seed moved 90 solution energies by a mean of 0.24 eV (31% of their mean size): 22 down and 14 up by over 0.1 eV, and at worst by 2.0. It moved 88 barriers by a mean of 0.29 eV (22% of their mean size): 22 down and 24 up by over 0.1 eV, and at worst by 2.5. It moved those 15 cases' mean barriers by a mean of 0.16 eV (12% of their mean size). Going from the one k-point to the mesh moved 1309 barriers of voids and vacancies by a mean of 0.05 eV (5% of their mean size), and a 3×3×3 mesh then moved 16 voids' barriers by a mean of 0.02 eV (1% of their mean size). VASP's r²SCAN, on the same structures, differed from 23 barriers by a mean of 0.005 eV (0.5% of their mean size). The test of a top's order left 13 voids' barriers unchanged, 12 of them in metallic glasses. Three more, in trial cells of nitrides, gave no comparison, as the repeat found a lower start. No larger cell was tried.", "the_host": {"cells": "3 periodic cells with no surface, chosen from four or five for a low energy and no strong Bragg peak, though so small a cell can be partly ordered or demixed. Learned potentials quenched them from the melt (NEP89, under 1 GPa, at about 2 K/ps; PET-MAD-S 1.6 at about 50 K/ps). The learned PET-MAD-S 1.6 annealed each briefly and kept whichever of 550 or more local disturbances, swaps of unlike atoms among them, lowered it, and r²SCAN relaxed it to about zero stress. Such a glass can still settle further, and a deposited film can be more porous, less pure or crystalline.", "atoms_in_a_cell": {"Cu": 50, "Ta": 50}, "in_r²SCAN_without_spin": {"density_g_cm3": 13.54, "one_cell's_rough_bulk_modulus_GPa": 190, "states_at_the_Fermi_level_per_eV_and_atom": 0.66}}, "over_the_voids": {"solution_energy_eV": {"count": 6, "mean": {"r²SCAN": -0.15, "PBEsol": -0.14, "RPBE": -0.11}, "r²SCAN's_range": [-0.24, -0.03], "r²SCAN's_standard_error": 0.03, "methods'_agreement_beyond_0.05_eV": {"on_each_member's_sign": {"agree": 5, "disagree": 0, "too_close_to_tell": 1}, "on_each_pair's_order": {"agree": 6, "disagree": 2, "too_close_to_tell": 7}}}, "barrier_eV": {"count": 6, "mean": {"r²SCAN": 0.72, "PBEsol": 0.7, "RPBE": 0.65}, "r²SCAN's_range": [0.43, 1.14], "r²SCAN's_standard_error": 0.11, "methods'_agreement_beyond_0.05_eV": {"on_each_member's_sign": {"agree": 6, "disagree": 0}, "on_each_pair's_order": {"agree": 13, "disagree": 0, "too_close_to_tell": 2}}}, "top_over_the_element_eV": {"count": 6, "mean": {"r²SCAN": 0.57, "PBEsol": 0.56, "RPBE": 0.54}, "r²SCAN's_range": [0.19, 1.11], "r²SCAN's_standard_error": 0.13, "methods'_agreement_beyond_0.05_eV": {"on_each_member's_sign": {"agree": 6, "disagree": 0}, "on_each_pair's_order": {"agree": 13, "disagree": 0, "too_close_to_tell": 2}}}}, "voids": [{"cell": 1, "solution_energy_eV": {"r²SCAN": -0.03, "PBEsol": -0.03, "RPBE": 0.01}, "barrier_eV": {"r²SCAN": 1.14, "PBEsol": 1.15, "RPBE": 1.03}, "top_over_the_element_eV": {"r²SCAN": 1.11, "PBEsol": 1.12, "RPBE": 1.05}, "end_over_start_eV": {"r²SCAN": 0.89, "PBEsol": 0.93, "RPBE": 0.82}, "log10_of_the_hop's_rate_per_s": {"100 °C": {"r²SCAN": -2.6, "PBEsol": -2.6, "RPBE": -1.1, "spread": 1.5}, "400 °C": {"r²SCAN": 4.6, "PBEsol": 4.5, "RPBE": 5.4, "spread": 0.9}}, "in_r²SCAN": {"start's_distance_from_the_void_Å": 0.7, "at_the_start": {"neighbours": {"Cu": {"count": 5, "shortest_Å": 2.08, "mean_Å": 2.2}, "Ta": {"count": 3, "shortest_Å": 2.51, "mean_Å": 2.69}}, "charge_e": null, "moment_μB": 0.0, "atoms_near": "Cu 0.04 0.35 2.05; Cu 2.01 0.64 0.15; Cu -1.38 -0.13 -1.60; Cu -1.38 1.71 0.32; Cu -0.82 -1.92 1.37; Ta 0.14 -2.28 -1.05; Ta 1.23 0.23 -2.40; Ta -2.70 -0.30 0.83; Cu -0.08 2.53 -1.34; Ta 2.17 -1.65 1.59; Ta 0.83 2.86 1.30; Cu 2.72 -1.45 -1.07"}, "host_atoms_displaced_over_1_Å_at_the_start": {}, "rise_in_the_cell's_pressure_on_insertion_GPa": 0.97, "estimated_change_at_a_relaxed_volume_eV": {"solution_energy": -0.02, "barrier": -0.02}, "at_the_top": {"neighbours": {"Cu": {"count": 4, "shortest_Å": 2.0, "mean_Å": 2.25}, "Ta": {"count": 3, "shortest_Å": 2.44, "mean_Å": 2.59}}, "charge_e": null, "moment_μB": 0.0, "atoms_near": "Cu 0.23 1.61 1.17; Cu -1.20 -1.65 0.25; Cu 1.50 1.39 -1.03; Ta 0.35 -1.28 -2.05; Ta 2.50 -0.76 0.46; Cu -0.99 2.35 -0.77; Ta -2.60 0.51 -0.36; Cu 0.94 -2.71 0.61; Cu -1.11 0.78 -2.65; Cu 1.21 0.32 2.79; Ta -0.42 -1.64 2.67; Ta -1.96 0.83 2.36; Cu 2.65 1.86 1.19; Cu -2.51 -1.83 -1.58"}, "moving_most_across_the_top": "the guest", "at_the_end": {"neighbours": {"Cu": {"count": 4, "shortest_Å": 2.03, "mean_Å": 2.19}, "Ta": {"count": 5, "shortest_Å": 2.47, "mean_Å": 2.72}}, "charge_e": null, "moment_μB": 0.0}, "jump_Å": 2.2, "neighbours_left_behind": 4, "other_atoms_that_moved_over_1_Å": ["Cu 1.0"], "band": [[0.0, 0.0], [0.3, 0.13], [0.6, 0.51], [1.0, 0.96], [1.5, 1.19], [1.9, 1.05], [2.2, 0.96]], "other_bands'_tops_eV": ["1.19", "1.33", "1.31 (unfinished)", "1.43 (unfinished)", "1.58 (unfinished)"], "proposed_paths_that_gave_no_band": 1, "moved_with_spin": false, "rise_in_the_cell's_pressure_from_start_to_top_GPa": 0.33}}, {"cell": 1, "solution_energy_eV": {"r²SCAN": -0.14, "PBEsol": -0.12, "RPBE": -0.19}, "barrier_eV": {"r²SCAN": 0.88, "PBEsol": 0.87, "RPBE": 0.79}, "top_over_the_element_eV": {"r²SCAN": 0.73, "PBEsol": 0.75, "RPBE": 0.6}, "end_over_start_eV": {"r²SCAN": 0.65, "PBEsol": 0.65, "RPBE": 0.65}, "log10_of_the_hop's_rate_per_s": {"100 °C": {"r²SCAN": 1.0, "PBEsol": 1.2, "RPBE": 2.3, "spread": 1.3}, "400 °C": {"r²SCAN": 6.6, "PBEsol": 6.7, "RPBE": 7.3, "spread": 0.7}}, "in_r²SCAN": {"start's_distance_from_the_void_Å": 0.3, "at_the_start": {"neighbours": {"Cu": {"count": 3, "shortest_Å": 2.23, "mean_Å": 2.34}, "Ta": {"count": 5, "shortest_Å": 2.34, "mean_Å": 2.48}}, "charge_e": null, "moment_μB": 0.0, "atoms_near": "Cu 1.28 -0.57 1.74; Cu -1.16 1.38 -1.43; Ta 2.13 -0.56 -0.81; Ta -2.34 -0.43 0.23; Ta -0.58 1.76 1.57; Cu 0.97 2.20 -0.67; Ta 0.04 -2.55 0.00; Ta -0.23 -1.05 -2.47; Ta -1.21 -0.98 2.75; Cu 1.15 1.23 -2.87; Ta 2.38 1.78 1.64"}, "host_atoms_displaced_over_1_Å_at_the_start": {}, "rise_in_the_cell's_pressure_on_insertion_GPa": 0.98, "estimated_change_at_a_relaxed_volume_eV": {"solution_energy": -0.02, "barrier": -0.02}, "at_the_top": {"neighbours": {"Cu": {"count": 1, "shortest_Å": 2.02, "mean_Å": 2.02}, "Ta": {"count": 6, "shortest_Å": 2.37, "mean_Å": 2.55}}, "charge_e": null, "moment_μB": 0.0, "atoms_near": "Cu 1.54 0.50 1.21; Ta -2.24 0.47 -0.64; Ta -0.05 -2.12 -1.09; Ta 1.81 0.50 -1.50; Ta -1.26 -0.05 2.07; Ta -0.45 2.53 0.68; Ta 2.29 -1.89 0.82; Cu -0.20 -2.54 1.73; Ta -0.31 -0.16 -3.21; Cu -1.08 2.29 -2.20; Cu 1.13 -0.95 3.13"}, "moving_most_across_the_top": "the guest", "at_the_end": {"neighbours": {"Cu": {"count": 2, "shortest_Å": 2.08, "mean_Å": 2.19}, "Ta": {"count": 5, "shortest_Å": 2.34, "mean_Å": 2.5}}, "charge_e": null, "moment_μB": 0.0}, "jump_Å": 2.0, "neighbours_left_behind": 4, "other_atoms_that_moved_over_1_Å": [], "band": [[0.0, 0.0], [0.3, 0.09], [0.6, 0.36], [0.9, 0.73], [1.2, 0.9], [1.6, 0.79], [2.0, 0.68]], "other_bands'_tops_eV": ["0.90", "1.48", "1.61", "1.66 (unfinished)", "1.93 (unfinished)"], "moved_with_spin": false, "rise_in_the_cell's_pressure_from_start_to_top_GPa": 0.31}}, {"cell": 2, "solution_energy_eV": {"r²SCAN": -0.24, "PBEsol": -0.29, "RPBE": -0.14}, "barrier_eV": {"r²SCAN": 0.43, "PBEsol": 0.39, "RPBE": 0.33}, "top_over_the_element_eV": {"r²SCAN": 0.19, "PBEsol": 0.11, "RPBE": 0.19}, "end_over_start_eV": {"r²SCAN": 0.14, "PBEsol": 0.17, "RPBE": 0.05}, "log10_of_the_hop's_rate_per_s": {"100 °C": {"r²SCAN": 7.1, "PBEsol": 7.6, "RPBE": 8.4, "spread": 1.3}, "400 °C": {"r²SCAN": 10.0, "PBEsol": 10.2, "RPBE": 10.7, "spread": 0.7}}, "in_r²SCAN": {"start's_distance_from_the_void_Å": 0.1, "at_the_start": {"neighbours": {"Cu": {"count": 8, "shortest_Å": 2.13, "mean_Å": 2.25}, "Ta": {"count": 1, "shortest_Å": 2.91, "mean_Å": 2.91}}, "charge_e": null, "moment_μB": 0.0, "atoms_near": "Cu -1.53 -0.68 1.31; Cu 0.56 1.63 -1.24; Cu 0.82 -1.28 1.59; Cu -1.88 0.01 -1.18; Cu 1.66 -0.75 -1.37; Cu 2.14 0.72 0.47; Cu 0.17 1.32 1.91; Cu -0.45 -1.92 -1.41; Ta -1.81 2.26 0.19; Cu -0.38 0.00 -3.08; Cu 1.57 -2.77 -0.17"}, "host_atoms_displaced_over_1_Å_at_the_start": {}, "rise_in_the_cell's_pressure_on_insertion_GPa": 0.71, "estimated_change_at_a_relaxed_volume_eV": {"solution_energy": -0.01, "barrier": -0.01}, "at_the_top": {"neighbours": {"Cu": {"count": 9, "shortest_Å": 2.14, "mean_Å": 2.36}}, "charge_e": null, "moment_μB": 0.0, "atoms_near": "Cu -1.24 -1.56 -0.77; Cu -0.35 2.13 -0.21; Cu 2.17 0.17 0.40; Cu 0.82 -2.06 0.61; Cu 1.25 0.97 -1.75; Cu -0.21 -0.69 2.28; Cu -2.45 0.56 -0.18; Cu -1.25 0.45 -2.23; Cu 0.93 1.45 1.94; Cu 0.41 -1.01 -3.06; Cu -2.52 -0.09 2.14; Cu 0.50 -3.03 -1.60; Ta 2.82 -1.75 -1.20; Cu -1.16 1.90 2.83"}, "moving_most_across_the_top": "the guest", "at_the_end": {"neighbours": {"Cu": {"count": 7, "shortest_Å": 2.12, "mean_Å": 2.23}, "Ta": {"count": 1, "shortest_Å": 2.61, "mean_Å": 2.61}}, "charge_e": null, "moment_μB": 0.0}, "jump_Å": 2.56, "neighbours_left_behind": 7, "other_atoms_that_moved_over_1_Å": ["Cu 1.5", "Cu 1.0"], "band": [[0.0, 0.0], [0.1, 0.13], [0.1, 0.32], [0.1, 0.36], [0.1, 0.29], [0.5, 0.27], [0.8, 0.38], [1.3, 0.45], [1.9, 0.37], [2.4, 0.19], [2.6, 0.12]], "other_bands'_tops_eV": ["0.45", "0.81", "1.07", "0.81 (unfinished)", "1.13 (unfinished)"], "moved_with_spin": false, "rise_in_the_cell's_pressure_from_start_to_top_GPa": 0.2}}, {"cell": 2, "solution_energy_eV": {"r²SCAN": -0.18, "PBEsol": -0.13, "RPBE": -0.06}, "barrier_eV": {"r²SCAN": 0.47, "PBEsol": 0.4, "RPBE": 0.39}, "top_over_the_element_eV": {"r²SCAN": 0.29, "PBEsol": 0.27, "RPBE": 0.33}, "end_over_start_eV": {"r²SCAN": 0.29, "PBEsol": 0.24, "RPBE": 0.19}, "log10_of_the_hop's_rate_per_s": {"100 °C": {"r²SCAN": 6.5, "PBEsol": 7.4, "RPBE": 7.6, "spread": 1.1}, "400 °C": {"r²SCAN": 9.6, "PBEsol": 10.1, "RPBE": 10.2, "spread": 0.6}}, "in_r²SCAN": {"start's_distance_from_the_void_Å": 3.0, "at_the_start": {"neighbours": {"Cu": {"count": 4, "shortest_Å": 2.08, "mean_Å": 2.21}, "Ta": {"count": 6, "shortest_Å": 2.39, "mean_Å": 2.81}}, "charge_e": null, "moment_μB": 0.0, "atoms_near": "Cu -0.61 1.98 0.11; Cu 0.97 0.85 1.74; Cu 1.98 -0.82 -0.47; Ta -0.92 -2.20 0.21; Cu -1.62 -0.21 -1.75; Ta 0.90 0.51 -2.43; Ta -2.65 0.52 0.74; Ta 2.12 1.95 -0.41; Cu 0.36 -2.02 -2.13; Ta -0.86 -0.76 2.77; Ta 1.40 -2.20 1.67; Cu 3.31 0.00 1.35"}, "host_atoms_displaced_over_1_Å_at_the_start": {}, "rise_in_the_cell's_pressure_on_insertion_GPa": 0.89, "estimated_change_at_a_relaxed_volume_eV": {"solution_energy": -0.02, "barrier": 0.0}, "at_the_top": {"neighbours": {"Cu": {"count": 4, "shortest_Å": 2.06, "mean_Å": 2.37}, "Ta": {"count": 3, "shortest_Å": 2.4, "mean_Å": 2.54}}, "charge_e": null, "moment_μB": 0.0, "atoms_near": "Cu -0.59 0.97 1.72; Cu -1.62 -1.27 -0.78; Ta 1.40 -0.81 -1.77; Ta 2.22 0.92 0.79; Cu -0.64 0.65 -2.41; Cu 1.87 -1.73 0.70; Ta -2.25 1.41 -0.49; Cu -0.10 2.87 0.31; Cu 1.00 -0.41 2.79; Ta -0.72 -2.69 1.47; Ta 1.60 2.21 -1.56; Cu 0.41 -3.03 -0.93; Ta -2.64 -0.37 2.04; Cu -0.66 -1.92 -2.94"}, "moving_most_across_the_top": "the guest", "at_the_end": {"neighbours": {"Cu": {"count": 4, "shortest_Å": 2.07, "mean_Å": 2.2}, "Ta": {"count": 4, "shortest_Å": 2.4, "mean_Å": 2.48}}, "charge_e": null, "moment_μB": 0.0}, "jump_Å": 2.54, "neighbours_left_behind": 6, "other_atoms_that_moved_over_1_Å": [], "band": [[0.0, 0.0], [0.3, 0.07], [0.7, 0.24], [1.1, 0.41], [1.6, 0.53], [2.1, 0.42], [2.5, 0.32]], "other_bands'_tops_eV": ["0.53", "0.73", "0.74", "0.74 (unfinished)"], "moved_with_spin": false, "rise_in_the_cell's_pressure_from_start_to_top_GPa": 0.04}}, {"cell": 3, "solution_energy_eV": {"r²SCAN": -0.14, "PBEsol": -0.12, "RPBE": -0.1}, "barrier_eV": {"r²SCAN": 0.68, "PBEsol": 0.72, "RPBE": 0.66}, "top_over_the_element_eV": {"r²SCAN": 0.54, "PBEsol": 0.6, "RPBE": 0.56}, "end_over_start_eV": {"r²SCAN": 0.53, "PBEsol": 0.57, "RPBE": 0.62}, "log10_of_the_hop's_rate_per_s": {"100 °C": {"r²SCAN": 3.8, "PBEsol": 3.2, "RPBE": 4.0, "spread": 0.8}, "400 °C": {"r²SCAN": 8.1, "PBEsol": 7.8, "RPBE": 8.2, "spread": 0.4}}, "in_r²SCAN": {"start's_distance_from_the_void_Å": 2.4, "at_the_start": {"neighbours": {"Cu": {"count": 4, "shortest_Å": 2.08, "mean_Å": 2.18}, "Ta": {"count": 4, "shortest_Å": 2.52, "mean_Å": 2.6}}, "charge_e": null, "moment_μB": 0.0, "atoms_near": "Cu -1.97 -0.60 0.26; Cu 1.47 -1.57 -0.29; Cu 1.64 0.25 1.43; Cu 0.09 -0.61 -2.20; Ta 1.96 1.28 -0.93; Ta -0.88 1.86 -1.53; Ta -1.08 1.46 1.91; Ta -0.38 -1.35 2.26; Cu -1.44 -2.34 -1.60; Cu -0.10 -3.34 0.22"}, "host_atoms_displaced_over_1_Å_at_the_start": {"Cu": 1}, "rise_in_the_cell's_pressure_on_insertion_GPa": 0.99, "estimated_change_at_a_relaxed_volume_eV": {"solution_energy": -0.02, "barrier": -0.01}, "at_the_top": {"neighbours": {"Cu": {"count": 4, "shortest_Å": 2.09, "mean_Å": 2.18}, "Ta": {"count": 3, "shortest_Å": 2.43, "mean_Å": 2.65}}, "charge_e": null, "moment_μB": 0.0, "atoms_near": "Cu 0.63 -1.95 0.40; Cu 0.95 0.19 1.91; Cu -0.73 -1.09 -1.80; Cu -2.01 -0.82 0.59; Ta -1.65 1.47 -1.00; Ta 1.97 1.34 -0.68; Cu 0.46 0.93 -2.82; Ta 1.95 -1.29 -1.93; Ta -1.63 1.33 2.47; Ta 3.14 -0.72 0.80; Ta -1.05 -1.56 2.85; Cu 0.20 3.18 -1.51"}, "moving_most_across_the_top": "the guest", "at_the_end": {"neighbours": {"Cu": {"count": 4, "shortest_Å": 2.24, "mean_Å": 2.35}, "Ta": {"count": 4, "shortest_Å": 2.63, "mean_Å": 2.69}}, "charge_e": null, "moment_μB": 0.0}, "jump_Å": 1.92, "neighbours_left_behind": 3, "other_atoms_that_moved_over_1_Å": ["Ta 2.0", "Cu 1.9", "Cu 1.1", "Cu 1.0", "Cu 1.0"], "band": [[0.0, 0.0], [0.1, 0.04], [0.2, 0.04], [0.3, 0.1], [0.7, 0.5], [1.0, 0.58], [1.4, 0.46], [1.6, 0.39], [1.7, 0.53], [1.8, 0.54], [1.9, 0.5]], "band's_warnings": ["neb_end_point"], "other_bands'_tops_eV": ["0.74", "0.80", "1.07", "0.74 (unfinished)", "0.84 (unfinished)"], "moved_with_spin": false, "rise_in_the_cell's_pressure_from_start_to_top_GPa": 0.14}}, {"cell": 3, "solution_energy_eV": {"r²SCAN": -0.18, "PBEsol": -0.17, "RPBE": -0.21}, "barrier_eV": {"r²SCAN": 0.72, "PBEsol": 0.68, "RPBE": 0.71}, "top_over_the_element_eV": {"r²SCAN": 0.55, "PBEsol": 0.52, "RPBE": 0.51}, "end_over_start_eV": {"r²SCAN": 0.28, "PBEsol": 0.28, "RPBE": 0.39}, "log10_of_the_hop's_rate_per_s": {"100 °C": {"r²SCAN": 3.1, "PBEsol": 3.7, "RPBE": 3.3, "spread": 0.6}, "400 °C": {"r²SCAN": 7.7, "PBEsol": 8.0, "RPBE": 7.8, "spread": 0.3}}, "in_r²SCAN": {"start's_distance_from_the_void_Å": 0.5, "at_the_start": {"neighbours": {"Cu": {"count": 3, "shortest_Å": 2.09, "mean_Å": 2.3}, "Ta": {"count": 6, "shortest_Å": 2.43, "mean_Å": 2.54}}, "charge_e": null, "moment_μB": 0.0, "atoms_near": "Cu 1.82 0.67 -0.76; Cu -2.27 -0.15 -0.29; Ta -1.06 -0.03 2.18; Ta -0.26 -2.36 0.61; Cu 0.87 -1.52 -1.81; Ta -0.92 2.34 -0.19; Ta -0.76 0.54 -2.35; Ta 1.79 -0.73 1.66; Ta 1.09 2.08 1.49; Cu -1.51 -2.19 -2.02; Cu 2.22 -2.80 -0.31"}, "host_atoms_displaced_over_1_Å_at_the_start": {}, "rise_in_the_cell's_pressure_on_insertion_GPa": 0.95, "estimated_change_at_a_relaxed_volume_eV": {"solution_energy": -0.02, "barrier": -0.01}, "at_the_top": {"neighbours": {"Cu": {"count": 4, "shortest_Å": 2.08, "mean_Å": 2.36}, "Ta": {"count": 4, "shortest_Å": 2.47, "mean_Å": 2.66}}, "charge_e": null, "moment_μB": 0.0, "atoms_near": "Cu 1.15 1.72 0.19; Cu -0.08 -1.40 -1.71; Ta -1.20 -1.85 1.11; Ta 0.96 -0.17 2.31; Cu 1.27 -2.20 0.22; Ta -1.63 0.84 -1.79; Cu 1.37 0.54 -2.13; Cu 2.73 -0.35 -0.24; Ta -1.65 2.59 0.38; Cu -3.14 0.21 0.25; Ta -1.83 0.46 2.61; Cu -2.48 -1.83 -1.44; Ta 0.21 2.69 2.31"}, "moving_most_across_the_top": "the guest", "at_the_end": {"neighbours": {"Cu": {"count": 6, "shortest_Å": 2.16, "mean_Å": 2.22}, "Ta": {"count": 3, "shortest_Å": 2.73, "mean_Å": 2.8}}, "charge_e": null, "moment_μB": 0.0}, "jump_Å": 2.47, "neighbours_left_behind": 5, "other_atoms_that_moved_over_1_Å": ["Cu 1.8", "Cu 1.2", "Cu 1.2", "Cu 1.0"], "band": [[0.0, 0.0], [0.3, 0.27], [1.1, 0.69], [1.9, 0.55], [2.1, 0.58], [2.3, 0.45], [2.4, 0.36], [2.5, 0.23]], "other_bands'_tops_eV": ["0.69", "0.80", "0.80", "0.88 (unfinished)", "1.07 (unfinished)"], "moved_with_spin": false, "rise_in_the_cell's_pressure_from_start_to_top_GPa": 0.13}}], "run_times": ["a search for paths on the learned potential PET-MAD-S 1.6 (101 atoms): 1,864 s on 16 vCPUs (Intel Xeon).", "r²SCAN relaxations and elastic bands in our DFT code, for a guest in a void, 13 runs (101 atoms): 39 to 142 s each on one H100.", "searches for saddles and their ends with a learned potential, and not DFT, 6 runs (101 atoms): 61 to 133 s each on one shared H100.", "searches for lower electronic states, and single points in r²SCAN, PBEsol and RPBE, in our DFT code, 7 runs (100 to 101 atoms): 58 to 161 s each on one H100.", "a search for paths on the learned potential PET-MAD-S 1.6 (101 atoms): 1,103 s on 4 vCPUs (Intel Xeon).", "r²SCAN relaxation of an element's crystal in our DFT code (2 atoms): 7 s on 8 vCPUs (AMD EPYC).", "PBEsol relaxation of an element's crystal in our DFT code (2 atoms): 6 s on 8 vCPUs (AMD EPYC).", "RPBE relaxation of an element's crystal in our DFT code (2 atoms): 6 s on 8 vCPUs (AMD EPYC).", "searches for lower electronic states, and single points in r²SCAN, PBEsol and RPBE, in our DFT code, 2 runs (100 atoms): 49 to 52 s each on one H200."]}